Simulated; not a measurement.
{"formula": "YVGe3", "space_group": "P6_3/mmc", "property": "magnetic moments under pressure", "method": {"name": "r²SCAN, from cells of slightly less and more volume with the shape and atoms relaxed, at 0 K", "program": "dft", "known_error": "In our tests of r²SCAN on three strongly magnetic metals, the net moment's fall with pressure was within 12% of the measured one in two of them, but three times too small in YFe₂, and in 29 crystals whose d ln m/d ln V was 1 or more, another meta-GGA found no magnetic order in half, and typically differed by a factor of two in the rest."}, "notes": ["The remaining notes are on the crystal's structure and ground state.", "r²SCAN can give a metal moments that are too large, or that the real one lacks, and can choose the wrong order."], "values": {"log_moment_slope_with_log_volume": 2.38, "hydrostatic_bulk_modulus_GPa": 96.0}, "structure": {"cell": {"a": 6.153, "c": 5.648}, "sites": [["Y", "2c", "1/3", "2/3", 0.25], ["V", "2a", 0, 0, 0], ["Ge", "6h", 0.8026, 0.6052, 0.25]], "relaxed_in": "r²SCAN", "starting_structure": "a calculated one from the Alexandria database"}, "ground_state": {"method": "r²SCAN", "program": "dft", "energy_above_hull_meV_per_atom": 31, "magnetic_order": "antiferromagnetic"}, "notes_on_the_results": {"notes": ["With 2% less and more volume (steps of 0.02 in ln V), and the shape and atoms relaxed, in the same magnetic order, the pressure changes by +2.01 and −1.83 GPa, which is a bulk modulus of 96.0 GPa. Each 1% of volume changes a by 0.28% and c by 0.45%.", "The integral of the spin density's size, which is 0.41 μB per atom, changes by −4.85% when squeezed and by +4.68% when stretched, so d ln m/d ln V is 2.38."]}, "run_times": {"this_property": ["r²SCAN relaxation in a fixed cell, 5 runs (10 atoms, 576 k-points, spin-polarised): from 28 s (1 step) to 39 s (3 steps) on 16 vCPUs (Intel Xeon), summing to 2.7 min."]}}